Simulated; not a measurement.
{"formula": "ZnSn2O2(PO4)2", "space_group": "Fdd2", "property": "band gap", "method": {"name": "HSE06, without phonons or spin–orbit coupling, but for the values that name the coupling", "program": "dft", "known_error": "In our tests on crystals other than halides to which it gave 4 to 6 eV, HSE06 missed 14 measured band gaps by 0.4 eV on average, nearly always too narrow, and 28 edges of absorption by as much, either way."}, "notes": ["HSE06's band edges were sought on its k-mesh, at points where the ground state's bands lie at or near their edges, and where its own levels pointed to a narrower gap. So a place that symmetry doesn't fix is usually taken from those bands, and is only rough.", "The change that spin–orbit coupling makes to the gap is from HSE06 made self-consistent with it.", "Coordinates of k are in the reciprocal axes of the conventional cell."], "values": {"band_gap_eV": 4.71, "gap_type": "indirect, but nearly direct", "valence_top_at": "near k = (0.44, 0, 0)", "conduction_bottom_at": "Γ", "least_direct_gap_eV": 4.72, "least_direct_gap_at": "Γ", "band_gap_with_spin_orbit_eV": 4.71, "least_direct_gap_with_spin_orbit_eV": 4.72}, "structure": {"cell": {"a": 12.172, "b": 17.035, "c": 7.22}, "sites": [["Zn", "8a", 0, 0, 0], ["Sn", "16b", 0.1098, 0.1112, 0.3555], ["P", "16b", 0.0029, 0.2901, 0.2173], ["O", "16b", 0.0024, 0.1561, 0.5476], ["O", "16b", 0.0143, 0.4218, 0.7034], ["O", "16b", 0.0259, 0.3399, 0.3888], ["O", "16b", 0.0989, 0.229, 0.1954], ["O", "16b", 0.1034, 0.2585, 0.7362]], "relaxed_in": "r²SCAN", "starting_structure": "a calculated one from the Alexandria database"}, "ground_state": {"method": "r²SCAN", "program": "dft", "energy_above_hull_meV_per_atom": 71, "band_gap_eV": 3.52, "band_gap_with_spin_orbit_eV": 3.53, "magnetic_order": "none"}, "notes_on_the_results": {"notes": ["At their nearest, the two edges' k-points lie 0.23 Å⁻¹ apart."]}, "run_times": {"this_property": ["HSE06 single point with band energies, 2 runs (30 atoms): 25 s (15 k-points, bands at 1 k-point) and 49 s (3×3×3 k-mesh, bands at 5 k-points) on 16 vCPUs (AMD EPYC).", "HSE06+SOC single point with band energies (30 atoms, 15 k-points, bands at 1 k-point): 2.1 min on 32 vCPUs (AMD EPYC).", "Together these used 87 vCPU-minutes."]}}